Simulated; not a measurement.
{"formula": "FeCo2Al3", "space_group": "P4/mmm", "property": "magnetic ordering temperature, exchange couplings and magnons", "method": {"name": "r²SCAN linear response, with a classical Monte Carlo", "program": "The DFT code and UppASD 6.0.2"}, "notes": ["The spins are turned slightly, with all the electrons free to relax, and the energy is mapped on E = −Σ J e·e over pairs of unit vectors, so a positive J favours parallel spins.", "The model leaves out anisotropy, which can hold a collinear order against a small gain.", "The Curie–Weiss temperature is much rougher than an ordering temperature, and can have the wrong sign where couplings compete.", "A coupling's neighbours are the number of such pairs that an atom of its first site has, on average.", "The remaining notes are on the crystal's structure and ground state.", "r²SCAN puts the magnetic metals Cr, Fe and Co too low in energy beside many of their compounds, so one that has been made can seem unstable, most of all where that element is among its competing phases.", "r²SCAN can give a metal moments that are too large, or that the real one lacks, and can choose the wrong order."], "caution": "Some of these results are doubtful; see the notes after them.", "values": {"neel_temperature_K": null, "mean_field_temperature_K": null, "curie_weiss_temperature_K": 3560, "model_keeps_the_order": false, "magnon_bandwidth_meV": null, "mean_spins_with_what_they_induce_μB": {"Fe": 2.14, "Co": 0.48}, "chief_couplings": [{"pair": "Fe–Fe", "distance_Å": 2.79, "neighbours": 4, "spins": "opposed", "J_meV": 84.8}, {"pair": "Fe–Fe", "distance_Å": 3.95, "neighbours": 4, "spins": "parallel", "J_meV": 74.8}, {"pair": "Fe–Fe", "distance_Å": 5.58, "neighbours": 4, "spins": "parallel", "J_meV": 25.3}, {"pair": "Fe–Fe", "distance_Å": 6.24, "neighbours": 8, "spins": "opposed", "J_meV": 24.4}, {"pair": "Co–Co", "distance_Å": 2.79, "neighbours": 4, "spins": "opposed", "J_meV": -3.6}, {"pair": "Co–Co", "distance_Å": 2.9, "neighbours": 1, "spins": "parallel", "J_meV": -0.11}, {"pair": "Co–Co", "distance_Å": 3.95, "neighbours": 4, "spins": "parallel", "J_meV": -1.4}, {"pair": "Co–Co", "distance_Å": 4.03, "neighbours": 4, "spins": "opposed", "J_meV": -7.2}, {"pair": "Fe–Co", "distance_Å": 3.08, "neighbours": 2, "spins": "parallel", "J_meV": 15.0}, {"pair": "Fe–Co", "distance_Å": 4.15, "neighbours": 8, "spins": "opposed", "J_meV": -4.8}]}, "structure": {"cell": {"a": 2.791, "c": 9.054}, "sites": [["Fe", "1a", 0, 0, 0], ["Co", "2g", 0, 0, 0.3398], ["Al", "1d", 0.5, 0.5, 0.5], ["Al", "2h", 0.5, 0.5, 0.179]], "relaxed_in": "r²SCAN", "starting_structure": "a calculated one from the Alexandria database"}, "ground_state": {"method": "r²SCAN", "program": "dft", "energy_above_hull_meV_per_atom": 12, "magnetic_order": "antiferromagnetic"}, "notes_on_the_results": {"notes": ["The state that began with all its spins parallel has moments of quite other sizes, and lies 19 meV per spin above this order in r²SCAN, which is far more than in the model. So its spins don't follow the model, and none of these values can be relied on.", "In this calculation it is a metal.", "All of one atom's couplings add up to: Fe +26.9, Co +93.4 meV. In such a sum each counts as positive where it favours this order. The model fades them out between 12 and 24 Å, and each sum is of the faded ones, though the chief couplings are given whole. Couplings that aren't listed change these sums markedly. In the model, parallel spins lie 145 meV per spin below this order, with the structure held.", "Cooled in UppASD, the model ends in another collinear order, 250 meV per spin below this order. That gain is 87.4% of the cooled state's energy. In that state the Fe–Fe pairs at 2.79 Å that are opposed in this order have a mean cosine of +1.00, and the Fe–Fe pairs at 6.24 Å that are opposed in this order have a mean cosine of +1.00.", "In a classical Monte Carlo (UppASD) the cooled state orders at 4730 K, against 5310 K in mean field. Since that state isn't the collinear order that was calculated, neither of its temperatures is given as a value. Couplings from small turns may not hold so far from the calculated order, so they suggest only that turning some spins would lower it. Pairs with the small moments of Co carry 34% of the couplings. Such moments change their size as they turn, which the model leaves out, so the temperatures are rough.", "The response is on a k-mesh of 1,014 points, with a smearing of 0.1 eV.", "A metal's distant couplings converge slowly. In our test on 142 metals of up to 16 atoms, by the force theorem, a k-mesh 1.5 times as fine, with the couplings faded out by 36 Å, changed the mean-field temperature by a median 1%. It changed those stiffnesses and magnon speeds that we would give as values by a median 3%, and one in ten by over 14%, and it reversed the order's stability against small turns in 9 of the metals."]}, "run_times": {"this_property": ["r²SCAN single point (12 atoms, 100 k-points, spin-polarised, light settings): 8 s on 4 vCPUs (AMD EPYC).", "r²SCAN single point with exchange couplings (12 atoms, 1,014 k-points, spin-polarised): 15 min on 8 vCPUs (Intel Xeon).", "UppASD, classical Heisenberg Monte Carlo temperature scan with the model's ground state (6 spins and 7,306 couplings per cell, supercells of some thousands of spins): 15 min on 4 vCPUs (AMD EPYC).", "Together these used 3.0 vCPU-hours."]}}